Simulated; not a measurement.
{"formula": "IrGe", "space_group": "Pnma", "property": "relaxed structure and ground state", "method": {"name": "BEEF-vdW", "program": "VASP 6.6.1", "in_general": "The crystal is relaxed with density functional theory in VASP, a plane-wave PAW code, using BEEF-vdW, a nonlocal van der Waals functional that was trained on molecules, solids and surfaces, with spin. DFT starts from a learned potential's guess (PET-MAD or PET-OMat) where that lies near the starting structure, and from the starting structure too where the guess goes far. A few collinear magnetic orders are tried wherever a moment survives, and the relaxation keeps the starting symmetry unless such an order lowers it. All this is at 0 K, for perfectly ordered crystals, without zero-point energy, spin–orbit coupling or a Hubbard U. VASP gives the energies, forces and stresses, and our own optimiser moves the atoms and the cell, with the stress corrected for the finite cutoff."}, "values": {"volume_Å3_per_atom": 16.21, "density_g_per_cm3": 13.57, "formation_energy_eV_per_atom": -0.27, "band_gap_eV": 0.0, "magnetic_order": "none"}, "structure": {"cell": {"a": 5.635, "b": 3.622, "c": 6.352}, "sites": [["Ir", "4c", 0.0022, 0.25, 0.2095], ["Ge", "4c", 0.1939, 0.25, 0.5789]], "relaxed_in": "BEEF-vdW", "starting_structure": "a measured one from the Crystallography Open Database", "before_relaxation": {"space_group": "Pnma", "cell": {"a": 5.611, "b": 3.49, "c": 6.281}, "sites": [["Ir", "4c", 0.01, 0.25, 0.192], ["Ge", "4c", 0.185, 0.25, 0.59]]}}, "measured": ["Measured at an unlisted temperature: a = 5.611 Å, b = 3.490 Å and c = 6.281 Å (Wyckoff, Crystal Structures, volume 1, 1963; COD 9008933). The relaxed volume is 5.4% larger. In the measured cell, the relaxed fractional coordinates put every atom within 0.12 Å of its measured place."], "notes_on_the_results": {"notes": ["Relaxed IrGe: space group Pnma, 8 atoms in the primitive cell, 16.21 Å³ per atom, 13.57 g/cm³", "Neighbours: Ir has 6 Ge at 2.51 to 2.63 Å and 2 Ir at 2.86 Å. Ge has 6 Ir at 2.51 to 2.63 Å and 2 Ge at 3.01 Å.", "Formation energy: −0.270 eV per atom, from fcc Ir (space group Fm-3m) and Ge (space group Fd-3m).", "Magnetism: no moments. No lower state came from starting with parallel spins.", "Band gap (BEEF-vdW): none, so it is a metal. The density of states at the Fermi level, averaged over about 0.1 eV, is 0.57 per eV per atom."]}, "run_times": {"this_calculation": ["VASP, BEEF-vdW single point, 4 runs (8 atoms): from 59 s (54 k-points, spin-polarised, light settings) to 2.7 min (360 k-points) on 16 vCPUs, summing to 6.7 min.", "The learned potential PET-OMat, finite-difference Hessian to precondition DFT's relaxation, 2 runs (8 atoms): 7 to 9 s each on 4 vCPUs (AMD EPYC).", "VASP, BEEF-vdW relaxation, 2 runs (8 atoms, 3 steps): 1.9 min (144 k-points) and 7.2 min (360 k-points) on 16 vCPUs.", "VASP, BEEF-vdW single point with band energies (8 atoms, 360 k-points, bands at 176 k-points): 2.8 min on 16 vCPUs (AMD EPYC).", "Together these used 5.0 vCPU-hours."]}}